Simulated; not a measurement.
{"formula": "KS2F9", "space_group": "P-1", "property": "refractive index and optical absorption", "method": {"name": "r²SCAN+rVV10 by independent particles, moved to HSE06's gap, without excitons, local fields, phonons or spin–orbit coupling", "program": "dft", "known_error": "In our tests on 54 crystals with direct gaps over 1.2 eV, it missed the refractive index measured below the gap by 3% on average, while Abbe numbers were about a quarter too high, and absorption near the edge was often only half the measured."}, "notes": ["Local fields would lower the index and the absorption most for light polarised perpendicular to its layers. In our tests on four layered semiconductors, that index less the one within the layers was 0.2 to 0.6 too high, so a large birefringence may be half the real one, and a small one many times too small or of the wrong sign.", "The onsets rest on HSE06's gap, which is too narrow in such halides, and leave out excitons, which lower a real edge and so take back part of that error. In our tests on five, that gap lay from 1.5 eV under the measured edge of absorption to 0.3 above it.", "Coordinates of k are in the reciprocal axes of the conventional cell.", "The remaining notes are on the crystal's structure and ground state.", "The gap of a halide in r²SCAN+rVV10 is typically 25 to 35% too narrow, by our tests."], "caution": "Some of these results are doubtful; see the notes after them.", "structure": {"cell": {"a": 4.531, "b": 8.598, "c": 9.248, "alpha": 107.42, "beta": 90.85, "gamma": 98.88}, "sites": [["K", "2i", 0.1774, 0.2942, 0.0276], ["S", "2i", 0.1008, 0.4039, 0.6897], ["S", "2i", 0.4045, 0.9508, 0.7163], ["F", "2i", 0.1036, 0.724, 0.4584], ["F", "2i", 0.0729, 0.4398, 0.3257], ["F", "2i", 0.1654, 0.6331, 0.2073], ["F", "2i", 0.1445, 0.9397, 0.8546], ["F", "2i", 0.2792, 0.5442, 0.8846], ["F", "2i", 0.2282, 0.2322, 0.7282], ["F", "2i", 0.3151, 0.0378, 0.3908], ["F", "2i", 0.3945, 0.919, 0.1473], ["F", "2i", 0.4947, 0.7897, 0.7367]], "relaxed_in": "r²SCAN+rVV10", "starting_structure": "a guess, made by putting other elements into another crystal's structure, and relaxing or resizing it with learned potentials"}, "values": {"refractive_index_at_long_wavelengths": 1.52, "electronic_permittivity": 2.31, "refractive_index_at_589_nm": 1.54, "refractive_index_at_589_nm_by_polarisation": {"at 18° from a": 1.49, "at 19° from c": 1.54, "at 34° from b": 1.58}, "birefringence_at_long_wavelengths": 0.085, "birefringence_at_589_nm": 0.094, "abbe_number": 49, "onset_of_direct_absorption_at_1_per_μm_eV": 5.59, "onset_above_band_gap_eV": 0.02, "onset_of_direct_absorption_at_10_per_μm_eV": 5.59, "direct_absorption_at_589_nm_per_μm": 0, "efficiency_of_an_ideal_solar_cell_0.5_μm_thick_by_direct_absorption_percent": 0.0}, "ground_state": {"method": "r²SCAN+rVV10", "program": "dft", "energy_above_hull_meV_per_atom": 41, "magnetic_order": "none"}, "notes_on_the_results": {"notes": ["Every transition is moved up by 1.29 eV, which makes the least direct gap 5.59 eV, as in HSE06. The band gap in HSE06 is 5.57 eV, and without phonons nothing is absorbed between the two.", "The transition across r²SCAN+rVV10's least direct gap, at a point near k = (0.46, −0.64, 0.16), is weak: its Kane energy 2|p|²/m is 0.49 eV, as a mean over polarisations. That is summed over the 2 transitions within about 0.03 eV of the lowest. The first transition at that point whose mean Kane energy is 1 eV or more lies 1.39 eV higher. But absorption is strong just above that gap, so the transition across the least direct gap doesn't describe the edge.", "Some polarisation reaches 1 per μm at 5.59 eV, but from 6.01 to 6.87 eV none does, and only at 7.02 eV do they all. The first polarisation lies perpendicular to the ac plane and the last at 3° from a, 87° apart. In between, the strongest absorption falls back to 0.00 per μm, at 6.14 eV.", "Up to 13 eV, the mean ε₂, smoothed by 0.1 eV, has 6 peaks, of which the lowest in energy and the most prominent are 1.6 at 5.7 eV, 2.0 at 7.1 eV, 3.0 at 8.7 eV and 1.8 at 10.4 eV.", "A weaker band lies below the main absorption, and the onset at 1 per μm may be either's."]}, "run_times": {"this_property": ["HSE06 single point with band energies (24 atoms, 16 k-points, bands at 6 k-points): 37 s on 16 vCPUs (Intel Xeon).", "r²SCAN+rVV10 single point with independent-particle optics (24 atoms, 54 k-points, 157 bands, k·p interpolation between the k-points): 23 s on 16 vCPUs (Intel Xeon).", "r²SCAN+rVV10 single point with independent-particle optics (24 atoms, 54 k-points, 1 k-point for the optics, 42 empty bands): 25 s on 16 vCPUs (Intel Xeon).", "Together these used 23 vCPU-minutes."]}}